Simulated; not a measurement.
{"formula": "Ir3Ga7", "space_group": "Im-3m", "property": "orbital make-up of the electronic states", "method": {"name": "r²SCAN, with Löwdin's projections of the states", "program": "our DFT code", "known_error": "In our tests on 61 crystals, our DFT code and VASP agreed within 0.05 eV on a centre and 1 point on a share nine times in ten, but another choice of orbitals often changes a share by 10 to 60% of itself, and typically moves a centre by 0.1 eV, or by 0.3 for an early metal's d and 0.7 for a metal's p."}, "notes": ["Our DFT code projects the states on free atoms' orbitals, made orthogonal by Löwdin's method, and our own script averages over energy, so counts and shares are approximate.", "A shell's centre is the mean energy of the middle 80% of its filled states, over all its element's atoms, and its marks are the means around their 10% and 90% points. Its count includes its share of the bonds, so a formally empty shell has one too.", "Energies are from the Fermi level, and states are counted down to −12 eV, or −17 for Ga 4s and Ga 4p. A shell may have gaps between its marks, so its centre is a mean and needn't be a level. Weight in a distant band can pull a mark far out, and the centre too.", "Densities of states are of both spins, and are converged to about 5%, except beside narrow peaks and in dips. Those at the Fermi level are averaged over about 0.1 eV, so beside a steep edge they take in its tail.", "The rest of the states lies in shells that aren't named, such as most elements' outer s, or in no orbital, as between the atoms. Most metals' empty p shells aren't projected on, so their neighbours' counts and shares take in part of that weight.", "These states are calculated without spin–orbit coupling, which would split Ir 5d."], "structure": {"cell": {"a": 8.768}, "sites": [["Ir", "12e", 0.3423, 0, 0], ["Ga", "12d", 0.25, 0, 0.5], ["Ga", "16f", 0.1552, 0.1552, 0.1552]], "relaxed_in": "r²SCAN", "starting_structure": "a calculated one from the Alexandria database"}, "values": {"filled_shells": {"Ir 5d": {"electrons_per_atom": 8.1, "centre_eV": -2.87, "lower_mark_eV": -5.4, "upper_mark_eV": -0.9}, "Ga 4s": {"electrons_per_atom": 1.1, "centre_eV": -6.27, "lower_mark_eV": -9.5, "upper_mark_eV": -1.8}, "Ga 4p": {"electrons_per_atom": 1.9, "centre_eV": -3.71, "lower_mark_eV": -8.3, "upper_mark_eV": -0.5}}, "states_at_the_fermi_level_per_eV_per_atom": 0.32, "mean_states_per_eV_per_atom_in_ranges_from_the_fermi_level": {"−1.5 to 0 eV": 0.59, "−0.3 to 0 eV": 0.5, "0 to 0.3 eV": 0.28, "0 to 1.5 eV": 0.29}, "shares_at_the_fermi_level_percent": {"Ga 4p": 55, "Ir 5d": 28, "Ga 4s": 12, "the rest": 4}, "states_at_the_fermi_level_per_eV_per_atom_of_its_element": {"Ir 5d": 0.3, "Ga 4s": 0.055, "Ga 4p": 0.26}}, "ground_state": {"method": "r²SCAN", "program": "our DFT code", "energy_above_hull_meV_per_atom": 88, "magnetic_order": "none"}, "notes_on_the_results": {"notes": ["Within 1.5 eV of the Fermi level the density of states, per eV and atom and averaged over about 0.1 eV, is highest (0.79) at −0.45 eV. It stays above half of that from −1.33 to −0.12 eV. Within 1.5 eV of the Fermi level it is lowest (0.20) at +1.20 eV."]}, "run_times": {"this_property": ["Our DFT code, r²SCAN single point with density of states (20 atoms, 6×6×6 k-mesh, 11×11×11 k-mesh for the density of states): 40 s on 16 vCPUs (Intel Xeon)."]}}